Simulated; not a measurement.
{"formula": "Mn2GeSe4", "space_group": "Pnma", "property": "magnetic ground state among collinear orders", "method": {"name": "r²SCAN", "program": "dft", "known_error": "On insulators without a U in our tests, it told rightly whether a magnet has a net moment or is an antiferromagnet in 124 of 135, missed measured ordered moments by 0.4 μB on average, and gave an order to 9 of 22 that really have none. Its competing phases and elements may have used one too. Put on one zero, their energies agreed within 0.13 meV per atom in nine of ten, but about one magnetic run in fifty ended in another state."}, "notes": ["The moments are spins alone, and a site's is that within a sphere whose radius is about 0.4 of its atom's shortest bond.", "A label such as Mn1 counts that element's sites, in the structure's order."], "caution": "Some of these results are doubtful; see the notes after them.", "values": {"magnetic_order": "antiferromagnetic", "kind_of_order_is_decided_in_this_method": true, "net_moment_μB_per_formula_unit": 0.0, "site_moments_μB": {"Mn1": [4.4, -4.4], "Mn2": [4.37, -4.37], "Se2": [0.04, -0.04]}, "list_of_orders": [{"order": "the ground state's order (spins opposed in none of the Mn1–Mn1 pairs at 3.91 Å, none of the Mn1–Mn2 pairs at 4.09 Å, all at 4.85 Å, all of the Mn2–Mn2 pairs at 5.06 Å, all of the Mn1–Mn1 pairs at 7.43 Å and none at 7.45 Å)", "energy_meV_per_magnetic_atom": -54}, {"order": "spins opposed in none of the Mn1–Mn1 pairs at 3.91 Å, all of the Mn1–Mn2 pairs at 4.09 Å, all at 4.85 Å, none of the Mn2–Mn2 pairs at 5.06 Å, none of the Mn1–Mn1 pairs at 7.43 Å and none at 7.45 Å", "energy_meV_per_magnetic_atom": -51}, {"order": "spins opposed in half of the Mn1–Mn1 pairs at 3.91 Å, 1/4 of the Mn1–Mn2 pairs at 4.09 Å, 3/4 at 4.85 Å, all of the Mn2–Mn2 pairs at 5.06 Å, half of the Mn1–Mn1 pairs at 7.43 Å and half at 7.45 Å", "energy_meV_per_magnetic_atom": -50}, {"order": "spins opposed in all of the Mn1–Mn1 pairs at 3.91 Å, half of the Mn1–Mn2 pairs at 4.09 Å, half at 4.85 Å, all of the Mn2–Mn2 pairs at 5.06 Å, none of the Mn1–Mn1 pairs at 7.43 Å and all at 7.45 Å", "energy_meV_per_magnetic_atom": -49}, {"order": "parallel spins", "energy_meV_per_magnetic_atom": 0}]}, "structure": {"cell": {"a": 13.373, "b": 7.771, "c": 6.324}, "sites": [["Mn", "4a", 0, 0, 0], ["Mn", "4c", 0.2309, 0.25, 0.4962], ["Ge", "4c", 0.4119, 0.25, 0.9121], ["Se", "4c", 0.0732, 0.25, 0.7472], ["Se", "4c", 0.4074, 0.25, 0.2823], ["Se", "8d", 0.1686, 0.5128, 0.2458]], "relaxed_in": "r²SCAN", "starting_structure": "a measured one from the Crystallography Open Database"}, "ground_state": {"method": "r²SCAN", "program": "dft", "energy_above_hull_meV_per_atom": 6}, "notes_on_the_results": {"notes": ["By their coarse meshes of k-points, the list's energies can be several meV off.", "Spins are parallel out to 4.09 Å, and opposed in all of the Mn1–Mn2 pairs at 4.81 Å and in all at 4.84 Å. The spins form alternating (001) layers, 3.2 Å apart.", "This is the lowest state found from 37 collinear starts. The list's distances and energies, per Mn, are from rougher runs with fewer k-points, on the structure relaxed from parallel spins. With the two compared states relaxed and with the full k-points, this state lies 57 meV per Mn below parallel spins. The list leaves out further states, from −49 up.", "By our own fit to the orders' energies, the couplings compete. So a non-collinear order, which this search leaves out, may be lower.", "Without a U, the gap in r²SCAN of a compound with moments on an open d shell can be several times too narrow."]}}